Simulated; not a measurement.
{"formula": "TaNiP", "space_group": "Pnma", "property": "Raman spectrum", "method": {"name": "harmonic modes at Γ, from force constants by perturbation theory in r²SCAN", "program": "The DFT code, with our own scripts for the modes and their symmetries", "known_error": "In our tests on 8 metals, half of 23 measured Raman lines were met within 2.1%, but three were 13 to 15% off."}, "notes": ["Only a few kinds of bond are examined in naming a mode's motion, so it may also stretch others.", "The lines' areas aren't calculated.", "The k-points can move a metal's low modes far: in our tests a denser mesh raised one by half in one metal, and made a large imaginary one real in another.", "The values leave out spin–orbit coupling."], "caution": "Some of these results are doubtful; see the notes after them.", "values": {"lines_allowed_by_symmetry": 18, "strongest_line_cm-1": null, "strongest_line_percent_of_area": null, "strongest_line_efficiency_1e-9_per_cm_per_sr": null, "total_efficiency_1e-9_per_cm_per_sr": null, "lines": [{"frequency_cm-1": 102, "symmetry": "B1g", "kinetic_energy_and_motion": "Ta 80%, Ni 19%"}, {"frequency_cm-1": 106, "symmetry": "Ag", "kinetic_energy_and_motion": "Ta 63%, Ni 28%"}, {"frequency_cm-1": 136, "symmetry": "B2g", "kinetic_energy_and_motion": "Ta 79%, Ni 18%"}, {"frequency_cm-1": 147, "symmetry": "Ag", "kinetic_energy_and_motion": "Ta 92%"}, {"frequency_cm-1": 149, "symmetry": "B3g", "kinetic_energy_and_motion": "Ta 100%"}, {"frequency_cm-1": 163, "symmetry": "B2g", "kinetic_energy_and_motion": "Ta 99%"}, {"frequency_cm-1": 165, "symmetry": "B1g", "kinetic_energy_and_motion": "Ni 68%, P 17%, Ta 15%"}, {"frequency_cm-1": 177, "symmetry": "B3g", "kinetic_energy_and_motion": "Ni 90%"}, {"frequency_cm-1": 188, "symmetry": "Ag", "kinetic_energy_and_motion": "Ni 62%, Ta 31%"}, {"frequency_cm-1": 201, "symmetry": "B2g", "kinetic_energy_and_motion": "Ni 94%"}, {"frequency_cm-1": 203, "symmetry": "Ag", "kinetic_energy_and_motion": "Ni 84%"}, {"frequency_cm-1": 215, "symmetry": "B2g", "kinetic_energy_and_motion": "Ni 84%"}, {"frequency_cm-1": 343, "symmetry": "B2g", "kinetic_energy_and_motion": "P 95%; stretches Ni–P"}, {"frequency_cm-1": 347, "symmetry": "Ag", "kinetic_energy_and_motion": "P 83%; stretches Ni–P"}, {"frequency_cm-1": 358, "symmetry": "B3g", "kinetic_energy_and_motion": "P 90%; stretches Ni–P"}, {"frequency_cm-1": 370, "symmetry": "B1g", "kinetic_energy_and_motion": "P 82%; stretches Ni–P"}, {"frequency_cm-1": 380, "symmetry": "Ag", "kinetic_energy_and_motion": "P 87%; stretches Ni–P"}, {"frequency_cm-1": 420, "symmetry": "B2g", "kinetic_energy_and_motion": "P 97%; stretches Ni–P"}], "optical_modes_by_where_symmetry_allows_them": {"Raman": "6Ag + 3B1g + 6B2g + 3B3g", "infrared": "5B1u + 2B2u + 5B3u", "neither Raman nor infrared": "3Au"}}, "structure": {"cell": {"a": 6.085, "b": 3.559, "c": 7.059}, "sites": [["Ta", "4c", 0.021, 0.25, 0.1656], ["Ni", "4c", 0.1512, 0.25, 0.5698], ["P", "4c", 0.2841, 0.25, 0.8777]], "relaxed_in": "r²SCAN", "starting_structure": "a calculated one from the Materials Project"}, "ground_state": {"method": "r²SCAN", "program": "dft", "energy_above_hull_meV_per_atom": 0, "magnetic_order": "none"}, "notes_on_the_results": {"notes": ["In r²SCAN the crystal has no gap, so any laser would be in resonance.", "A separate calculation of its harmonic spectrum, by frozen waves, found no imaginary mode at its own wavevectors."]}, "run_times": {"this_property": ["r²SCAN DFPT Γ-point phonons with their ground state (12 atoms, 588 k-points): 22 min on 16 vCPUs (AMD EPYC)."]}}